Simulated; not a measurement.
{"formula": "Ca4Ti3SnSi4O20", "space_group": "P-1", "property": "Mössbauer parameters", "of": {"nucleus": "119Sn"}, "method": {"name": "r²SCAN", "program": "dft", "known_error": "In our tests its isomer shifts missed 27 measured ones by 0.12 mm/s on average, and its splittings were typically a quarter off, and too large for tin(II)."}, "notes": ["The parameters are for atoms at rest. Velocities are for the γ ray of 23.87 keV. The splitting has the sign of eQVzz, for the excited level's tabulated quadrupole moment Q of −132 mb (Stone, IAEA, INDC(NDS)-0833, 2021).", "The isomer shift is against CaSnO₃ or SnO₂, from the density at the nucleus by a straight line that is fitted to the measured shifts of 27 sites. How well it ranks similar crystals hasn't been tested.", "Spin–orbit coupling is left out, which can move the gradients at and beside Sn. In our tests it moved some heavy elements' by next to nothing, and Bi's in Bi₂Se₃ by over half.", "The remaining notes are on the crystal's structure and ground state.", "In a wide-gap oxide of Ti, V, Nb, Ta, Mo or W, the gap in r²SCAN is typically 0 to 15% below the measured edge of absorption, by our tests."], "structure": {"cell": {"a": 5.46, "b": 5.493, "c": 13.005, "alpha": 92.21, "beta": 92.6, "gamma": 105.9}, "sites": [["Ca", "2i", 0.0366, 0.7052, 0.3649], ["Ca", "2i", 0.4607, 0.8037, 0.1268], ["Ti", "1a", 0, 0, 0], ["Ti", "2i", 0.247, 0.2538, 0.2472], ["Sn", "1h", 0.5, 0.5, 0.5], ["Si", "2i", 0.1955, 0.5544, 0.8776], ["Si", "2i", 0.3055, 0.9402, 0.6282], ["O", "2i", 0.0811, 0.5077, 0.1875], ["O", "2i", 0.0941, 0.9534, 0.712], ["O", "2i", 0.1953, 0.055, 0.1243], ["O", "2i", 0.2078, 0.33, 0.9547], ["O", "2i", 0.2369, 0.6677, 0.5626], ["O", "2i", 0.2544, 0.8259, 0.9439], ["O", "2i", 0.2846, 0.1578, 0.549], ["O", "2i", 0.291, 0.4467, 0.3695], ["O", "2i", 0.414, 0.546, 0.7965], ["O", "2i", 0.415, 1.0003, 0.3092]], "relaxed_in": "r²SCAN", "starting_structure": "a calculated one from the Materials Project"}, "values": {"sites": {"Sn": {"isomer_shift_mm_per_s": -0.03, "quadrupole_splitting_mm_per_s": 1.17, "Vzz_1e21_V_per_m2": -14.1, "asymmetry": 0.1, "Vzz_axis": "towards a neighbouring O"}}}, "ground_state": {"method": "r²SCAN", "program": "dft", "energy_above_hull_meV_per_atom": 1, "magnetic_order": "none"}, "notes_on_the_results": {"notes": ["By Löwdin's projections, Sn's valence shell holds 0.76 s and 1.45 p electrons, of which the p orbital along the axis of Vzz holds 0.49 electrons, and the two across it 0.48 each on average. These counts move charge from anions to cations, so they compare only between sites with like neighbours, and to about 0.03 electron. In our tests an imbalance of under 0.2 electron followed the gradient poorly. In a few test crystals an s electron was worth about +3.6 mm/s of shift, and a p electron −0.4."]}, "run_times": {"this_property": ["r²SCAN single point with electric field gradients (32 atoms, 120 k-points): 19 s on 16 vCPUs (AMD EPYC).", "r²SCAN single point (32 atoms, 120 k-points): 29 s on 16 vCPUs (AMD EPYC).", "Together these used 13 vCPU-minutes."]}}